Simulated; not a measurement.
{"formula": "ScAl7N8", "space_group": "Cm", "property": "point defect", "of": {"defect": "N vacancy", "site": ["N", "2a", 0.762, 0, 0.6476]}, "method": {"name": "r²SCAN supercell at one k-point, searched from several starting structures in PBEsol, corrected for its size, and set against HSE06's band edges, with the energies of the states that are stable or nearly so from a larger supercell of 128 atoms", "program": "VASP 6.6.1, with our DFT code for the band edges and the permittivity, and pydefect 0.10.1 for the correction", "known_error": "Seven anion vacancies' levels were 0.6 eV from measured ones on average; formation energies were 0.5 eV off for Schottky and Frenkel pairs, nearly all in halides, and a like calculation of neutral oxygen vacancies was 0.8 eV off; those tests had no larger supercell."}, "notes": ["The remaining notes are on the crystal's structure and ground state.", "The gap in r²SCAN is typically 20 to 30% too narrow, by our tests."], "caution": "Some of these results are doubtful; see the notes after them.", "structure": {"cell": {"a": 10.037, "b": 6.321, "c": 7.426, "beta": 132.42}, "sites": [["Sc", "2a", 0, 0, 0], ["Al", "2a", 0.0914, 0, 0.6677], ["Al", "2a", 0.5068, 0, 0.0055], ["Al", "2a", 0.5827, 0, 0.6645], ["Al", "4b", 0.2544, 0.253, 0.5017], ["Al", "4b", 0.3413, 0.2476, 0.1728], ["N", "2a", 0.2063, 0, 1.0004], ["N", "2a", 0.2828, 0, 0.6683], ["N", "2a", 0.7004, 0, 0.0034], ["N", "2a", 0.762, 0, 0.6476], ["N", "4b", 0.0329, 0.2643, 0.1804], ["N", "4b", 0.4455, 0.2523, 0.5033]], "relaxed_in": "r²SCAN", "starting_structure": "an ordered model of a disordered alloy, made by putting other elements into a structure from the Materials Project or the Crystallography Open Database and relaxing it with the learned potential PET-OMat"}, "values": {"host_band_gap_eV": 5.35, "stable_charges": [3, 2, 1, 0, -1, -2], "further_charges_may_be_stable": true, "transition_levels": [{"charges": "+3/+2", "above_valence_band_eV": 0.84, "below_conduction_band_eV": 4.51}, {"charges": "+2/+1", "above_valence_band_eV": 1.49, "below_conduction_band_eV": 3.86}, {"charges": "+1/0", "above_valence_band_eV": 3.65, "below_conduction_band_eV": 1.7}, {"charges": "0/-1", "above_valence_band_eV": 4.31, "below_conduction_band_eV": 1.04}, {"charges": "-1/-2", "above_valence_band_eV": 5.18, "below_conduction_band_eV": 0.16}], "formation_energy_with_fermi_level_at_valence_band_top_eV": {"+3": -3.81, "+2": -2.97, "+1": -1.48, "0": 2.16, "-1": 6.47, "-2": 11.66, "-3": 17.35}, "formation_energy_with_fermi_level_in_mid_gap_eV": 1.19, "growth_for_these_energies": {"favours_the_defect": "most", "chemical_potentials_from_elements_at_0_K_eV": {"N": -3.06}, "in_equilibrium_with": ["the phases into which the crystal would decompose, in its place", "solid AlN from the Materials Project", "solid ScAl₃ from the Materials Project"]}, "opposite_growth": {"chemical_potentials_from_elements_at_0_K_eV": {"N": -1.03}, "in_equilibrium_with": ["the phases into which the crystal would decompose, in its place", "N₂ gas at 1000 K and 1 bar"], "adds_to_formation_energy_eV": 2.02}, "unpaired_electrons": {"+3": 0, "+2": 1, "+1": 0, "0": 1, "-1": 2, "-2": 1}, "capture_of_a_carrier": {"charge_before": 0, "captures": "hole", "zero_phonon_line_eV": 3.65, "relaxation_energy_eV": 0.67, "mean_phonon_energy_meV": 71, "huang_rhys_factor": 9.4, "classical_barrier_to_nonradiative_capture_eV": 3.29, "emission_peak_if_radiative_eV": 2.97, "emission_width_at_300_K_eV": 0.55}}, "ground_state": {"method": "r²SCAN", "program": "our DFT code", "energy_above_hull_meV_per_atom": 84, "magnetic_order": "none"}, "notes_on_the_results": {"notes": ["Charges from +3 to −3 were calculated, in a supercell of 64 atoms whose images lie 9.8 Å apart. There, at one mean-value k-point, away from Γ, VASP relaxed 51 defect structures with PBEsol, and then, with r²SCAN, the best at each charge that the defect held. A relaxation stops, often at its first step in the second functional, once it is predicted to gain under 4 meV more in the first or 8 meV in the second, and that gain is counted. One that runs out of steps may have up to 50 meV left. The size correction (after Kumagai and Oba) uses a static permittivity of 8.4 to 10.0 by axis. Each of three sites of N had its own search through the charges. The numbers here are for the site N4, on which the defect costs least in r²SCAN, to within 0.1 eV, in mid-gap. Of the six sites that N has, only three were calculated.", "Aligned by the mean electrostatic potential, HSE06's valence-band top lies 0.64 eV below r²SCAN's, and its conduction-band bottom 0.03 eV above r²SCAN's, whose gap is 4.67 eV with the supercell's settings. Unless it is said below, a deep level stays put while those edges move, so its depth changes by that edge's shift.", "With r²SCAN, VASP also relaxed the states that are stable or nearly so in a larger supercell, of 128 atoms whose images lie 11.9 Å apart, and corrected them likewise. That changed their energies by −0.09 eV at +3, +0.01 eV at +2, +0.10 eV at +1, +0.02 eV at 0, +0.04 eV at −1, +0.07 eV at −2 and +0.12 eV at −3. The results include those changes, while the structures, the relaxation that follows a capture and any other state's energy are the first cell's. Counting from the valence-band top, the first cell alone gave (+3/+2) at 0.73 eV; (+2/+1) at 1.40 eV; (+1/0) at 3.72 eV; (0/−1) at 4.29 eV; (−1/−2) at 5.16 eV. A still larger cell might move (+3/+2) by up to as much again, either way.", "At a charge of +3, its 3 nearest Al (at first 1.88 Å away) move by 0.4 to 0.7 Å outwards, and its nearest Sc (at first 2.03 Å away) moves about 0.15 Å inwards. At a charge of +2, with one unpaired electron and 32% of the atoms' spin on one Sc, its 3 nearest Al (at first 1.88 Å away) move by 0.2 to 0.6 Å outwards, and its nearest Sc (at first 2.03 Å away) moves about 0.15 Å inwards. At a charge of +1, its 3 nearest Al (at first 1.88 Å away) move about 0.05 Å outwards, and its nearest Sc (at first 2.03 Å away) moves about 0.1 Å inwards. At a charge of 0, with one unpaired electron and 44% of the atoms' spin on one Sc, its 3 nearest Al (at first 1.88 Å away) move by under 0.05 Å on average, and its nearest Sc (at first 2.03 Å away) moves about 0.15 Å inwards. At a charge of −1, with two unpaired electrons and 46% of the atoms' spin on one Sc, its 3 nearest Al (at first 1.88 Å away) move about 0.05 Å inwards, and its nearest Sc (at first 2.03 Å away) moves about 0.25 Å inwards.", "These energies put the crystal 84 meV per atom above its competing phases of other formulas, so it is taken as level with them, which narrows the chemical potentials' range or fixes them.", "At a charge of 0 the defect can capture a hole from the valence-band top, which frees 3.65 eV. The atoms then move, by 1.4 amu^½ Å in mass-weighted distance, and give 0.67 eV to phonons, so the emission peaks at 2.97 eV. Of that relaxation, 0.23 eV is the correction for the cell's size, mostly for the ions' polarisation beyond it. The motion and its forces are only those within the cell. By the forces that set off that motion, the phonons' mean energy is 71 meV, and so the Huang–Rhys factor is 9.4. That makes the band 0.52 eV wide at half its height in the cold, and 0.55 eV at 300 K. The two states' parabolas cross 3.3 eV up, which is the classical barrier to capture without light. Any error in HSE06's gap passes into these energies. Stiff modes rule the phonons' mean energy, so the Huang–Rhys factor is a lower bound. The hole is taken from its band's edge, though by this method it first traps itself in this crystal, by 0.41 eV, which would lower the zero-phonon line by as much. In our tests in GaN, this method's emission peaks were 0.15 to 0.9 eV too low.", "That near the conduction-band bottom, and at so high a charge, (−1/−2) may not lie in the gap at all, given the error of the correction for the cell's size.", "The levels on the other sites are only for information, and are from r²SCAN's energies in the first supercell, counted from HSE06's valence-band top. On N3 it costs 0.61 eV more in mid-gap, and has (+3/+2) at 1.30 eV; (+2/+1) at 1.79 eV; (+1/0) at 4.10 eV; (0/−1) at 4.60 eV; (−1/−2) at 5.12 eV. On N5 it costs 0.05 eV more in mid-gap, and has (+3/+2) at 0.74 eV; (+2/+1) at 1.32 eV; (+1/0) at 3.59 eV; (0/−1) at 4.43 eV; (−1/−2) at 4.79 eV. Another site is within 0.1 eV of the cheapest somewhere in the gap, and its donor and acceptor levels may differ from the reported site's by over 0.25 eV, so the real crystal may have both sites' levels.", "A separate search, for the crystal's doping limits, found this defect lower in the first supercell, with a formation energy at the valence-band top of −4.05 eV at a charge of +3 and 11.29 eV at −2, though perhaps on another site. So a stable charge or a level may be missing or wrong here.", "N₂ is taken as no richer than at 1000 K and 1 bar, and all else is at 0 K. With the Fermi level less than 1.49 eV above the valence-band top its energy is below zero, so it would form until it had pushed the Fermi level back. No growth is in equilibrium with so unstable a crystal. Its own atoms' chemical potentials are on average 0.08 eV higher than those that are used, and one element's may be several times that, which would shift the formation energies, but not the levels.", "The size correction reaches 2.1 eV in the first supercell, so the energy at a charge of +3 and −3 is less sure. Its structure at a charge of −2 isn't described here, and may differ by bonds that are broken or made. Each charge's spin was chosen in PBEsol, at a k-point that splits degenerate levels, so a higher one may be the true one. An element's sites are numbered in the order in which the structure lists them. HSE06 often makes so wide a gap too narrow, by a few tenths of an eV or, in the widest, by over 2 eV, so levels may lie further from one edge or both than is given, and one just inside the true gap may be missed. The edges' error also passes into the formation energies of charged states, and of those with a shallow or localised carrier."]}, "run_times": {"this_property": ["Our DFT code, r²SCAN single point (16 atoms, 63 k-points): 8 s on 4 vCPUs (AMD EPYC).", "Our DFT code, HSE06 single point with band energies (16 atoms, 32 k-points, bands at 3 k-points): 47 s on 16 vCPUs (AMD EPYC).", "Our DFT code, r²SCAN single point with band energies (16 atoms, 108 k-points, bands at 4 k-points): 12 s on 4 vCPUs (AMD EPYC).", "Our DFT code, r²SCAN DFPT Γ-point phonons, permittivity and Born charges with their ground state (16 atoms, 63 k-points, 63-point k-mesh for the density and further k-points of its own for the field's response): 95 s on 16 vCPUs (Intel Xeon).", "pydefect, finite-size charge corrections, 70 runs: 2 to 3 s each on 4 vCPUs, summing to 2.7 min.", "Its runs, timed or not, include those on the perfect crystal, and any on an element, but not those behind its hull of competing phases."]}}